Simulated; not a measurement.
{"formula": "CaPtInGa", "space_group": "Cmc2_1", "property": "plasma frequency and Fermi velocity", "method": {"name": "r²SCAN", "program": "The DFT code and BoltzTraP2 26.3.1", "known_error": "In our tests on 28 metals, its plasma frequencies missed the measured ones by 13% in the median and were mostly too high, most of all in the magnets Fe and FeSn, at 1.7 and 2.6 times the measured."}, "notes": ["BoltzTraP2 interpolated the bands from 4060 irreducible k-points. The sums over the Fermi surface are at 300 K, without spin–orbit coupling. The plasma frequency is Drude's, unscreened. All electrons are taken to have one mean free path λ, which isn't calculated. Correlations that make electrons heavier are left out."], "caution": "The crystal's structure or ground state is in some doubt; see the notes after the results.", "structure": {"cell": {"a": 4.349, "b": 10.377, "c": 7.385}, "sites": [["Ca", "4a", 0, 0.0729, 0], ["Pt", "4a", 0, 0.2118, 0.4784], ["In", "4a", 0, 0.3685, 0.1815], ["Ga", "4a", 0, 0.3429, 0.7868]], "relaxed_in": "r²SCAN", "starting_structure": "a calculated one from the Open Quantum Materials Database"}, "values": {"plasma_frequency_eV": 5.02, "rms_fermi_velocity_1e5_m_per_s": 7.03, "resistivity_times_mean_free_path_1e-16_ohm_m2": 14.5, "lowest_plasma_frequency_eV": 4.1, "highest_plasma_frequency_eV": 5.58, "resistivity_times_mean_free_path_along_best_axis_1e-16_ohm_m2": 12.4, "resistivity_times_mean_free_path_along_worst_axis_1e-16_ohm_m2": 19.7}, "ground_state": {"method": "r²SCAN", "program": "dft", "energy_above_hull_meV_per_atom": 22, "magnetic_order": "none"}, "notes_on_the_results": {"notes": ["The plasma frequency is 5.58 eV along c, 5.26 along a and 4.10 along b, with a root mean square of 5.02. On their own k-mesh, these sums have 0.41 states per eV and atom at the Fermi level.", "The resistivity times λ is 12.4 × 10⁻¹⁶ Ω m² along c, 13.2 along a and 19.7 along b, with a harmonic mean of 14.5.", "The remaining notes are on the crystal's structure and ground state.", "The crystal lies 22 meV per atom above another structure of this formula, one from OQMD in space group C2/m."]}, "run_times": {"this_property": ["r²SCAN single point with band energies (8 atoms, 288 k-points, bands at 90 k-points): 38 s on 4 vCPUs (Intel Xeon).", "r²SCAN single point with band energies, 9 runs (8 atoms, 288 k-points): from 17 s (bands at 228 k-points) to 46 s (bands at 2,030 k-points) on 16 vCPUs (AMD EPYC), summing to 4.3 min.", "BoltzTraP2, band interpolation and Boltzmann transport, 4 runs (8 atoms, 5 bands): from 5 s (90 irreducible k-points) to 15 s (1,475 irreducible k-points) on 4 vCPUs (AMD EPYC), summing to 34 s.", "BoltzTraP2, band interpolation and Boltzmann transport (8 atoms, 5 bands, 4,060 irreducible k-points): 47 s on 32 vCPUs (AMD EPYC).", "Together these used 99 vCPU-minutes."]}}